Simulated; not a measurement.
{"formula": "Sr2ZnO3", "space_group": "Pnma", "property": "point defect", "of": {"defect": "interstitial Zn"}, "method": {"name": "r²SCAN supercell at one k-point, searched from several starting structures in PBEsol, relaxed in VASP, given its energies by single points in our DFT code, corrected for its size, and set against HSE06's band edges", "program": "VASP 6.6.1 for the supercells' structures, with our DFT code for their energies, our DFT code for the band edges and the permittivity, and pydefect 0.10.1 for the correction", "known_error": "This sort of defect wasn't checked systematically, but donors' levels deeper than 0.1 eV were 0.4 eV from measured ones on average, and anion vacancies' 0.6 eV; formation energies were 0.5 eV off for Schottky and Frenkel pairs, nearly all in halides, and a like calculation of neutral oxygen vacancies was 0.8 eV off. All those tests but the oxygen vacancies' had VASP's energies for the supercells, and not our DFT code's. The cells weren't relaxed again in our DFT code, which would usually change the energies only slightly. A capture's relaxation and emission peak are more sensitive to that."}, "notes": ["Charges from +2 to 0 were calculated, in a supercell of 96 atoms whose images lie 10.0 Å apart. There, at one mean-value k-point, away from Γ, VASP relaxed seven defect structures with PBEsol, and then, with r²SCAN, the best at each charge that the defect held. A relaxation stops, often at its first step in the second functional, once it is predicted to gain under 4 meV more in the first or 8 meV in the second, and that gain is counted. One that runs out of steps may have up to 50 meV left. The size correction (after Kumagai and Oba) uses a static permittivity of 12.6 to 13.7 by axis.", "The remaining notes are on the crystal's structure and ground state.", "The gap in r²SCAN is typically 20 to 30% too narrow, by our tests."], "caution": "Some of these results are doubtful; see the notes after them.", "structure": {"cell": {"a": 7.222, "b": 3.485, "c": 13.917}, "sites": [["Sr", "4c", 0.0912, 0.25, 0.2175], ["Sr", "4c", 0.2196, 0.25, 0.9514], ["Zn", "4c", 0.1121, 0.25, 0.6248], ["O", "4c", 0.0197, 0.25, 0.4], ["O", "4c", 0.1655, 0.25, 0.7667], ["O", "4c", 0.363, 0.25, 0.5711]], "relaxed_in": "r²SCAN", "starting_structure": "a guess, made by putting other elements into another crystal's structure, and relaxing or resizing it with learned potentials"}, "values": {"host_band_gap_eV": 4.3, "stable_charges": [2, 1, 0], "further_charges_may_be_stable": true, "transition_levels": [{"charges": "+2/+1", "above_valence_band_eV": 3.36, "below_conduction_band_eV": 0.94}, {"charges": "+1/0", "above_valence_band_eV": 3.63, "below_conduction_band_eV": 0.67}], "formation_energy_with_fermi_level_at_valence_band_top_eV": {"+2": -1.95, "+1": 1.41, "0": 5.04}, "formation_energy_with_fermi_level_in_mid_gap_eV": 2.35, "growth_for_these_energies": {"favours_the_defect": "most", "chemical_potentials_from_elements_at_0_K_eV": {"Zn": -0.03}, "in_equilibrium_with": ["the phases into which the crystal would decompose, in its place", "solid SrO from the Materials Project", "solid SrZnO₂ from the Materials Project", "solid Sr₄Zn₅₁ from the Materials Project"]}, "opposite_growth": {"chemical_potentials_from_elements_at_0_K_eV": {"Zn": -2.24}, "in_equilibrium_with": ["the phases into which the crystal would decompose, in its place", "O₂ gas at 1000 K and 1 bar", "solid SrO from the Materials Project", "solid SrZnO₂ from the Materials Project"], "adds_to_formation_energy_eV": 2.21}, "unpaired_electrons": {"+2": 0, "+1": 1, "0": 0}, "capture_of_a_carrier": {"charge_before": 1, "captures": "hole", "zero_phonon_line_eV": 3.36, "relaxation_energy_eV": 1.06, "mean_phonon_energy_meV": 48, "huang_rhys_factor": null, "classical_barrier_to_nonradiative_capture_eV": null, "emission_peak_if_radiative_eV": 2.29, "emission_width_at_300_K_eV": 0.62}}, "ground_state": {"method": "r²SCAN", "program": "our DFT code", "energy_above_hull_meV_per_atom": 6, "magnetic_order": "none"}, "notes_on_the_results": {"notes": ["Aligned by the mean electrostatic potential, HSE06's valence-band top lies 0.79 eV below r²SCAN's, and its conduction-band bottom 0.22 eV above r²SCAN's, whose gap is 3.29 eV with the supercell's settings. Unless it is said below, a deep level stays put while those edges move, so its depth changes by that edge's shift.", "The formation energies and levels are from single points in our DFT code with r²SCAN, at the same k-point, on the structures that VASP relaxed: the perfect cell's and the defect's at charges of +2, +1 and 0. The elements' energies are our DFT code's too, as the chemical potentials are. The structures, the spins, the orbitals that decide which states count and the relaxation that follows a capture are VASP's. So are r²SCAN's own gap and band edges above, and the energy by which the perfect crystal traps a carrier, which therefore compares only roughly with the energies here.", "At a charge of +2, it has 3 O at 1.86 to 1.89 Å, and one Sr atom has moved 1.2 Å away from it. At a charge of +1, with one unpaired electron and 50% of the atoms' spin on one Zn and one Sr, it has 3 O at 1.99 to 2.03 Å, and one Sr atom has moved 1.5 Å away from it. At a charge of 0, it has 3 O at 1.99 to 2.27 Å and 2 Zn at 2.27 to 2.42 Å, and one Sr atom has moved 0.9 Å away from it.", "These energies put the crystal 6 meV per atom above its competing phases of other formulas, which is within the functional's error, so it is taken as level with them, which narrows the chemical potentials' range or fixes them. From its element at 0 K, whatever else that would form, it costs 0.03 eV less.", "At a charge of +1 the defect can capture a hole from the valence-band top, which frees 3.36 eV. The atoms then move, by 5.4 amu^½ Å in mass-weighted distance, and give 1.06 eV to phonons, so the emission peaks at 2.29 eV. Of that relaxation, 0.24 eV is the correction for the cell's size, mostly for the ions' polarisation beyond it. The motion and its forces are only those within the cell. By the forces that set off that motion, the phonons' mean energy is 48 meV. That makes the band 0.53 eV wide at half its height in the cold, and 0.62 eV at 300 K. The classical barrier to capture and the Huang–Rhys factor are too sensitive to the small forces that were left on the initial structure to be given. Any error in HSE06's gap passes into these energies. Stiff modes rule the phonons' mean energy, so a Huang–Rhys factor made from it would be a lower bound. The hole is taken from its band's edge, though by this method it first traps itself in this crystal, by 0.44 eV, which would lower the zero-phonon line by as much. In our tests in GaN, this method's emission peaks were 0.15 to 0.9 eV too low.", "No run was made at a negative charge, since the search stops where PBEsol shows no level of the defect's own for more electrons, so such a state isn't ruled out.", "O₂ is taken as no richer than at 1000 K and 1 bar, and all else is at 0 K. With the Fermi level less than 0.97 eV above the valence-band top its energy is below zero, so it would form until it had pushed the Fermi level back.", "Each charge's spin was chosen at a k-point that splits degenerate levels, and in PBEsol unless another came close there, so a higher one may be the true one. Only its likeliest places were calculated, so a lower one may have been missed. Only the nearest neighbours are listed, so longer bonds may be left out. HSE06 often makes so wide a gap too narrow, by a few tenths of an eV or, in the widest, by over 2 eV, so levels may lie further from one edge or both than is given, and one just inside the true gap may be missed. The edges' error also passes into the formation energies of charged states, and of those with a shallow or localised carrier."]}, "run_times": {"this_property": ["Our DFT code, r²SCAN single point, 5 runs: from 18 s (24 atoms, 30 k-points) to 73 s (97 atoms, 1 k-point, spin-polarised, charged cell) on 4 vCPUs, summing to 3.5 min.", "Our DFT code, HSE06 single point (24 atoms, 24 k-points): 64 s on 16 vCPUs (AMD EPYC).", "Our DFT code, r²SCAN single point with band energies (24 atoms, 72 k-points, bands at 4 k-points): 26 s on 4 vCPUs (AMD EPYC).", "Our DFT code, r²SCAN DFPT Γ-point phonons, permittivity and Born charges with their ground state (24 atoms, 30 k-points, further k-points of its own for the field's response): 78 s on 16 vCPUs (AMD EPYC).", "pydefect, finite-size charge corrections, 9 runs: 2 to 3 s each on 4 vCPUs, summing to 24 s.", "Its runs, timed or not, include those on the perfect crystal, and any on an element, but not those behind its hull of competing phases."]}}